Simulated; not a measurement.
{"material": "P6₃/mmc Pm(0001) on Cmcm Hf₃AlN(001)", "family": "joints between two conductors", "design": {"substrate": "Hf3AlN", "film": "Pm", "fit": 1}, "method": "One abrupt interface between two stoichiometric slabs in vacuum, at 0 K, with the film strained to the substrate. Indices are on the axes of each space group's standard setting. Each crystal was relaxed beforehand in r²SCAN+rVV10 in VASP. The learned potential PET-MAD ranked its faces and endings, and with D3 chose the arrangement, and but for magnetic metals and some other magnets set the film's thinning and inner displacements and each slab's far face, which DFT holds as they are. r²SCAN+rVV10 in our DFT code (PAW, 480 eV, dipole correction) relaxed up to 6 Å on each side of the interface, and the same atoms of each slab alone, for up to three pairs of endings. The values are those of the pair with the highest work of separation less the cost of its two cuts, which is the potential's less what the bare slabs gain in DFT.", "check_against_measurements": {"summary": "The works were compared with published values for 30 pairs. The 6 pairs of solid elements, whose values rest on estimated surface energies, were 0.27 J/m² off (root mean square), but the 24 of a metal on a carbide, nitride or boride, mostly measured as liquid drops and then raised by 28% (the median by which the solid metals' calculated surface energies exceed their liquids' measured surface tensions), were 1.3 J/m² too high on average, and their differences hardly beat predicting none (1.15 against 1.26 J/m²). The work functions of 41 faces, nearly all of elements, were 0.31 eV off, and 0.11 eV too low on average. Works between other compounds, and the distance, are unchecked. About a fifth of the library was added after this comparison: most of its magnets, ordered alloys and semimetals, every crystal of over 24 atoms, and those with Pr, Nd or a noble gas.", "properties": {"work of separation": {"bar": "missed, with an error in a change of 1.18 J/m², against a bar of 0.45 and 1.44 for predicting no change", "least_change_taken_as_resolved": "1.45 J/m²"}, "contact potential": {"bar": "missed, with an error in a change of 0.41 eV, against a bar of 0.30 and 0.82 for predicting no change", "least_change_taken_as_resolved": "0.45 eV"}}}, "warnings": ["The 4f electrons of Pm are held in the core, as for a trivalent atom, by pslibrary's PAW files with an added f projector that was set by agreement with VASP.", "Nothing tests how far the two crystals would react in time, or whether this interface could be grown. Other faces, endings or oxygen contents can give very different values."], "substrate": {"formula": "Hf3AlN", "space_group": "Cmcm", "lattice_lengths_A": [3.295, 11.325, 8.834], "face": "(001)", "cells_in_the_ending": 1, "outer_planes_before_relaxing": "HfAl, Hf at 1.8 Å, N at 2.2 Å, Hf at 2.6 Å", "on_the_relaxed_bare_face": "each element's outermost atom lies at a depth of 0.0 Å for Al, 0.2 Å for Hf and 2.4 Å for N", "bare_work_function_eV": 4.0}, "film": {"formula": "Pm", "space_group": "P6_3/mmc", "lattice_lengths_A": [3.66, 3.66, 11.747], "face": "(0001)", "cells_in_the_ending": 1, "outer_planes_before_relaxing": "Pm, Pm at 2.9 Å", "note": "The lattice lengths are the unstrained crystal's, and the bare levels the strained film's.", "bare_work_function_eV": 3.37}, "fit": "13 cells of Pm(0001) on 8 of Hf₃AlN(001), with [7-5-20] along [210], in 149.3 Å² and 172 atoms; the film is strained by −0.1% and −0.9% in the plane and +0.9% along its normal", "values": {"work_of_separation_J_per_m2": 2.67, "shortest_distance_across_A": 2.98, "contact_potential_eV": -0.63}, "standard_errors": {"work_of_separation_J_per_m2": 0.04, "contact_potential_eV": 0.15, "shortest_distance_across_A": 0.2}, "definitions": {"work_of_separation_J_per_m2": "The energy to part the interface into two relaxed slabs, with the film still strained.", "shortest_distance_across_A": "The shortest distance between an atom of the substrate and one of the film.", "contact_potential_eV": "The film's work function less the substrate's, on the bare faces that join.", "standard_errors": "Rough allowances for tied endings, a field in a slab, charge in r²SCAN's bands or a semimetal's gap on the k-mesh. They aren't statistical, and leave out the method's own error."}, "search": ["the learned potential PET-MAD, with D3's dispersion, relaxed 32 placings of 2 pairs of endings, and has a work of separation of 2.50 J/m² for this one", "Hf₃AlN ends, before relaxing and in one cell of its face, in HfAl, Hf at 1.8 Å, N at 2.2 Å, Hf at 2.6 Å", "Pm ends, before relaxing and in one cell of its face, in Pm, Pm at 2.9 Å", "the potential has no spin, and was given La in place of Pm"], "other_endings": ["in the same DFT with Hf₃AlN ending in Hf, N at 0.4 Å, Hf at 0.7 Å, HfAl at 2.6 Å, which ranks 0.07 J/m² behind: contact potential −0.33 eV and work of separation 2.58 J/m², with a bare work function of 3.70 eV for Hf₃AlN and Pm–N nearest across (its joined cell's furthest atom, of Pm, moved 0.69 Å)", "another pair of endings ties with the first, in this ranking or in the potential's alone, so its values could have come first"], "bonding": "shortest distance across 2.98 Å (Pm–Al, the film's atom first); contacts within 1.17 times their covalent radii and 0.7 Å of both atoms' shortest: Pm–Al 14.7 per nm² at 2.98–3.53 Å, Pm–Hf 14.1 per nm² at 3.07–3.70 Å", "structure": {"cell_A": [[6.59, 11.325, 0.0], [-6.59, 11.325, 0.0], [0.0, 0.0, 38.4]], "symbols": "Hf N Hf Hf Al Hf N Hf Hf Al Hf N Hf Hf Al Hf N Hf Hf Al Hf N Hf Hf Al Hf N Hf Hf Al Hf N Hf Hf Al Hf N Hf Hf Al Hf N Hf Hf Al Hf N Hf Hf Al Hf N Hf Hf Al Hf N Hf Hf Al Hf N Hf Hf Al Hf N Hf Hf Al Hf N Hf Hf Al Hf N Hf Hf Al Hf N Hf Hf Al Hf N Hf Hf Al Hf N Hf Hf Al Hf N Hf Hf Al Hf N Hf Hf Al Hf N Hf Hf Al Hf N Hf Hf Al Hf N Hf Hf Al Pm Pm Pm Pm Pm Pm Pm Pm Pm Pm Pm Pm Pm Pm Pm Pm Pm Pm Pm Pm Pm Pm Pm Pm Pm Pm Pm Pm Pm Pm Pm Pm Pm Pm Pm Pm Pm Pm Pm Pm Pm Pm Pm Pm Pm Pm Pm Pm Pm Pm Pm Pm", "substrate_atoms": 120, "positions_from_the_learned_potential_A": [[0.0, 15.51, 7.69], [-3.3, 11.26, 7.85], [-1.65, 12.76, 8.3], [-1.65, 16.52, 10.18], [0.01, 14.17, 10.16], [-1.65, 12.79, 12.03], [-3.29, 11.33, 12.38], [0.0, 15.53, 12.75], [0.01, 11.8, 14.59], [-1.65, 14.12, 14.59], [-0.01, 15.51, 16.44], [-3.3, 11.31, 16.75], [-1.65, 12.76, 17.11], [-1.67, 16.56, 18.9], [-0.18, 14.11, 19.09], [-4.94, 9.85, 7.69], [-1.65, 16.92, 7.85], [-0.0, 18.42, 8.3], [0.0, 22.19, 10.18], [-4.94, 8.51, 10.16], [-0.0, 18.45, 12.03], [-1.65, 16.99, 12.38], [-4.94, 9.87, 12.75], [1.65, 17.45, 14.59], [-0.01, 19.78, 14.59], [-4.95, 9.85, 16.44], [-1.65, 16.98, 16.75], [0.01, 18.44, 17.13], [0.02, 22.2, 18.93], [1.59, 19.75, 19.1], [1.65, 9.85, 7.69], [-1.65, 5.6, 7.85], [-0.0, 7.09, 8.3], [0.0, 10.86, 10.18], [1.65, 8.51, 10.16], [-0.0, 7.13, 12.03], [-1.65, 5.66, 12.38], [1.65, 9.87, 12.75], [1.65, 6.13, 14.6], [0.02, 8.45, 14.6], [1.66, 9.87, 16.47], [-1.65, 5.66, 16.81], [-0.01, 7.14, 17.18], [0.06, 10.81, 18.93], [1.69, 8.46, 19.08], [3.3, 15.51, 7.69], [-0.0, 11.26, 7.85], [1.64, 12.76, 8.3], [1.65, 16.52, 10.18], [3.3, 14.17, 10.16], [1.65, 12.79, 12.03], [-0.0, 11.33, 12.38], [3.29, 15.53, 12.75], [3.3, 11.8, 14.6], [1.66, 14.12, 14.6], [3.31, 15.52, 16.46], [0.0, 11.32, 16.78], [1.64, 12.82, 17.19], [1.62, 16.44, 18.91], [3.36, 14.17, 19.07], [-1.64, 9.85, 7.69], [1.65, 16.92, 7.85], [-3.3, 7.09, 8.3], [-3.29, 10.86, 10.18], [-1.64, 8.51, 10.16], [-3.3, 7.13, 12.03], [1.65, 16.99, 12.38], [-1.65, 9.87, 12.75], [-1.64, 6.13, 14.6], [-3.3, 8.45, 14.58], [-1.65, 9.85, 16.42], [1.65, 16.97, 16.77], [-3.31, 7.12, 17.14], [-3.35, 10.83, 18.88], [-1.72, 8.51, 19.04], [-3.29, 15.51, 7.69], [-0.0, 22.59, 7.85], [-4.94, 12.76, 8.3], [1.65, 5.2, 10.18], [-3.29, 14.17, 10.16], [-4.94, 12.79, 12.03], [0.0, 0.0, 12.38], [-3.29, 15.53, 12.75], [-3.3, 11.8, 14.58], [-4.95, 14.12, 14.6], [-3.3, 15.52, 16.46], [-6.59, 11.32, 16.77], [-4.93, 12.8, 17.15], [1.67, 5.17, 18.97], [-3.22, 14.08, 19.13], [4.94, 9.85, 7.69], [1.65, 5.6, 7.85], [3.29, 7.09, 8.3], [3.3, 10.86, 10.18], [4.95, 8.51, 10.16], [3.29, 7.13, 12.03], [1.65, 5.66, 12.38], [4.94, 9.87, 12.75], [-1.65, 17.45, 14.58], [3.3, 8.46, 14.6], [4.94, 9.86, 16.47], [1.65, 5.66, 16.8], [3.3, 7.13, 17.15], [3.32, 10.85, 18.99], [-1.58, 19.76, 19.12], [0.0, 4.18, 7.69], [3.29, 11.26, 7.85], [4.94, 12.76, 8.3], [-1.65, 5.2, 10.18], [0.01, 2.84, 10.16], [4.94, 12.79, 12.03], [3.29, 11.33, 12.38], [0.0, 4.21, 12.75], [-0.0, 0.47, 14.59], [4.95, 14.12, 14.6], [0.01, 4.21, 16.48], [3.3, 11.33, 16.81], [4.95, 12.79, 17.16], [-1.6, 5.21, 18.99], [0.03, 2.77, 19.11], [-1.83, 16.79, 30.71], [-2.33, 14.77, 27.83], [2.63, 4.95, 24.74], [-1.85, 15.11, 21.93], [0.71, 19.41, 30.71], [0.21, 17.39, 27.83], [-1.66, 18.52, 24.65], [0.14, 17.99, 21.38], [-3.35, 10.7, 30.71], [-3.85, 8.68, 27.83], [-5.45, 10.25, 24.64], [-3.42, 8.89, 21.83], [3.75, 8.95, 30.71], [3.25, 6.93, 27.83], [1.5, 8.03, 24.76], [3.29, 7.07, 21.43], [6.28, 11.57, 30.71], [-0.8, 20.87, 27.83], [3.89, 10.97, 24.84], [-0.68, 21.03, 22.05], [-4.36, 14.18, 30.71], [-4.86, 12.16, 27.83], [-0.06, 1.98, 24.76], [-4.8, 12.65, 21.46], [2.73, 12.44, 30.71], [2.24, 10.42, 27.83], [0.31, 12.02, 24.81], [1.7, 10.06, 22.06], [-1.32, 3.73, 30.71], [4.77, 13.03, 27.83], [3.28, 14.48, 24.6], [4.87, 12.77, 21.45], [1.21, 6.34, 30.71], [0.72, 4.32, 27.83], [-1.23, 5.89, 24.83], [0.32, 4.24, 22.06], [1.72, 15.92, 30.71], [1.22, 13.9, 27.83], [-0.08, 15.42, 24.58], [1.56, 13.21, 21.44], [-2.33, 7.21, 30.71], [-2.83, 5.19, 27.83], [1.82, 18.21, 24.73], [3.26, 16.32, 21.99], [0.2, 9.82, 30.71], [-0.3, 7.8, 27.83], [-1.63, 9.34, 24.62], [-0.14, 7.3, 21.4], [-0.81, 13.31, 30.71], [-1.31, 11.29, 27.83], [-3.13, 12.69, 24.67], [-1.56, 11.98, 21.39]], "relaxed_positions_A": [[0.0, 15.51, 7.69], [-3.3, 11.26, 7.85], [-1.65, 12.76, 8.3], [-1.65, 16.52, 10.18], [0.01, 14.17, 10.16], [-1.65, 12.79, 12.03], [-3.29, 11.33, 12.38], [0.0, 15.53, 12.75], [0.0, 11.82, 14.6], [-1.66, 14.12, 14.59], [-0.02, 15.5, 16.46], [-3.31, 11.31, 16.77], [-1.67, 12.76, 17.12], [-1.67, 16.52, 18.95], [-0.23, 14.06, 19.12], [-4.94, 9.85, 7.69], [-1.65, 16.92, 7.85], [-0.0, 18.42, 8.3], [0.0, 22.19, 10.18], [-4.94, 8.51, 10.16], [-0.0, 18.45, 12.03], [-1.65, 16.99, 12.38], [-4.94, 9.87, 12.75], [1.65, 17.47, 14.6], [-0.01, 19.79, 14.6], [-4.96, 9.84, 16.47], [-1.66, 16.98, 16.78], [-0.0, 18.43, 17.14], [-0.01, 22.18, 18.96], [1.53, 19.74, 19.13], [1.65, 9.85, 7.69], [-1.65, 5.6, 7.85], [-0.0, 7.09, 8.3], [0.0, 10.86, 10.18], [1.65, 8.51, 10.16], [-0.0, 7.13, 12.03], [-1.65, 5.66, 12.38], [1.65, 9.87, 12.75], [1.65, 6.14, 14.6], [0.02, 8.46, 14.6], [1.67, 9.89, 16.48], [-1.64, 5.68, 16.81], [0.01, 7.17, 17.18], [0.06, 10.78, 18.94], [1.74, 8.47, 19.12], [3.3, 15.51, 7.69], [-0.0, 11.26, 7.85], [1.64, 12.76, 8.3], [1.65, 16.52, 10.18], [3.3, 14.17, 10.16], [1.65, 12.79, 12.03], [0.0, 11.33, 12.38], [3.29, 15.53, 12.75], [3.3, 11.82, 14.61], [1.66, 14.12, 14.61], [3.31, 15.55, 16.47], [0.01, 11.33, 16.8], [1.64, 12.85, 17.23], [1.56, 16.37, 18.93], [3.4, 14.22, 19.09], [-1.64, 9.85, 7.69], [1.65, 16.92, 7.85], [-3.3, 7.09, 8.3], [-3.29, 10.86, 10.18], [-1.64, 8.51, 10.16], [-3.3, 7.13, 12.03], [1.65, 16.99, 12.38], [-1.65, 9.87, 12.75], [-1.65, 6.16, 14.61], [-3.3, 8.45, 14.6], [-1.64, 9.85, 16.44], [1.65, 16.97, 16.79], [-3.31, 7.14, 17.2], [-3.36, 10.76, 18.91], [-1.69, 8.5, 19.08], [-3.29, 15.51, 7.69], [-0.0, 22.59, 7.85], [-4.94, 12.76, 8.3], [1.65, 5.2, 10.18], [-3.29, 14.17, 10.16], [-4.94, 12.79, 12.03], [0.0, 0.0, 12.38], [-3.29, 15.53, 12.75], [-3.3, 11.8, 14.59], [-4.94, 14.13, 14.61], [-3.31, 15.51, 16.5], [-6.59, 11.32, 16.78], [-4.94, 12.78, 17.14], [1.64, 5.2, 18.99], [-3.29, 14.06, 19.16], [4.94, 9.85, 7.69], [1.65, 5.6, 7.85], [3.29, 7.09, 8.3], [3.3, 10.86, 10.18], [4.95, 8.51, 10.16], [3.29, 7.13, 12.03], [1.65, 5.66, 12.38], [4.94, 9.87, 12.75], [-1.65, 17.46, 14.59], [3.3, 8.47, 14.61], [4.93, 9.86, 16.5], [1.66, 5.68, 16.8], [3.3, 7.13, 17.14], [3.36, 10.88, 19.01], [-1.62, 19.72, 19.15], [0.0, 4.18, 7.69], [3.29, 11.26, 7.85], [4.94, 12.76, 8.3], [-1.65, 5.2, 10.18], [0.01, 2.84, 10.16], [4.94, 12.79, 12.03], [3.29, 11.33, 12.38], [0.0, 4.21, 12.75], [-0.0, 0.48, 14.59], [4.95, 14.13, 14.6], [0.01, 4.22, 16.49], [3.3, 11.36, 16.82], [4.95, 12.81, 17.16], [-1.49, 5.22, 18.99], [0.06, 2.76, 19.11], [-1.73, 16.8, 30.47], [-2.23, 14.78, 27.59], [2.81, 4.96, 24.69], [-2.04, 15.09, 21.91], [0.81, 19.41, 30.47], [0.31, 17.39, 27.59], [-1.26, 18.82, 24.6], [0.19, 17.88, 21.37], [-3.25, 10.7, 30.47], [-3.75, 8.68, 27.59], [-5.23, 10.21, 24.68], [-3.5, 8.9, 21.72], [3.85, 8.96, 30.47], [3.35, 6.94, 27.59], [1.83, 8.3, 24.66], [3.34, 6.99, 21.44], [6.38, 11.57, 30.47], [-0.71, 20.88, 27.59], [4.25, 11.05, 24.68], [-0.73, 21.04, 21.93], [-4.26, 14.19, 30.47], [-4.76, 12.17, 27.59], [0.27, 2.21, 24.63], [-4.79, 12.45, 21.43], [2.83, 12.44, 30.47], [2.34, 10.42, 27.59], [0.71, 11.97, 24.65], [1.92, 10.25, 21.89], [-1.22, 3.73, 30.47], [4.87, 13.04, 27.59], [3.41, 14.49, 24.6], [4.89, 12.86, 21.39], [1.31, 6.34, 30.47], [0.82, 4.33, 27.59], [-0.82, 5.83, 24.66], [0.56, 4.24, 21.91], [1.82, 15.93, 30.47], [1.32, 13.91, 27.59], [-0.05, 15.44, 24.66], [1.49, 13.64, 21.51], [-2.24, 7.22, 30.47], [-2.73, 5.2, 27.59], [2.29, 18.11, 24.62], [3.52, 16.53, 21.75], [0.3, 9.83, 30.47], [-0.2, 7.81, 27.59], [-1.56, 9.32, 24.6], [-0.09, 7.4, 21.41], [-0.71, 13.31, 30.47], [-1.21, 11.29, 27.59], [-2.76, 12.79, 24.58], [-1.51, 11.91, 21.32]], "largest_force_eV_per_A": 0.068}, "run_times": ["structure search with the learned potential PET-MAD and D3 (172 atoms): 238 s on 16 vCPUs (Intel Xeon).", "r²SCAN+rVV10 relaxation of a slab in our DFT code, 4 runs (120 to 172 atoms): 257 to 3,387 s each on 16 vCPUs (AMD EPYC).", "r²SCAN+rVV10 single point of a slab in our DFT code, 2 runs (172 atoms): 410 to 940 s each on 60 vCPUs (AMD EPYC).", "r²SCAN+rVV10 single point of a slab in our DFT code, 3 runs (52 to 120 atoms): 80 to 566 s each on 16 vCPUs (AMD EPYC).", "r²SCAN+rVV10 relaxation of a slab in our DFT code (52 atoms): 1,602 s on 16 vCPUs (Intel Xeon)."]}